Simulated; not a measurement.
{"formula": "Ba6BiSb2P", "space_group": "P2_1/c", "property": "orbital make-up of the electronic states", "method": {"name": "r²SCAN+rVV10, with Löwdin's projections of the states", "program": "our DFT code", "known_error": "In our tests on 61 crystals, our DFT code and VASP agreed within 0.05 eV on a centre and 1 point on a share nine times in ten, but another choice of orbitals often changes a share by 10 to 60% of itself, and typically moves a centre by 0.1 eV, or by 0.3 for an early metal's d and 0.7 for a metal's p."}, "notes": ["Our DFT code projects the states on free atoms' orbitals, made orthogonal by Löwdin's method, and our own script averages over energy, so counts and shares are approximate.", "A shell's centre is the mean energy of the middle 80% of its filled states, over all its element's atoms, and its marks are the means around their 10% and 90% points. Its count includes its share of the bonds, so a formally empty shell has one too.", "Energies are from the valence-band top, and states are counted down to −17 eV. A shell may have gaps between its marks, so its centre is a mean and needn't be a level. Weight in a distant band can pull a mark far out, and the centre too.", "The shares of the highest filled and the lowest empty state are means over any states that are degenerate with them. Those within 0.3 eV can differ, since a flatter band nearby can outweigh that state.", "The rest of the states lies in shells that aren't named, such as most elements' outer s, or in no orbital, as between the atoms. At the lowest empty state it is so large that the named shells are a poor description. Most metals' empty p shells aren't projected on, so their neighbours' counts and shares take in part of that weight.", "The empty d shell of Ba is projected on for the shares, and not for the counts.", "The d shell of Ba is wide enough to take in part of the neighbours' states, so its weight in the filled states can be too high.", "These states are calculated without spin–orbit coupling, which would split Ba 5p, Bi 6p and Sb 5p.", "The remaining notes are on the crystal's structure and ground state.", "Without spin–orbit coupling, the gap in r²SCAN+rVV10 of a compound of Pb, Bi or Po can be far wider than the real one, as it is in PbTe and Bi₂Te₃.", "With spin–orbit coupling a gap in r²SCAN+rVV10 is usually too narrow, so it needn't be nearer the real one than the gap without."], "values": {"filled_shells": {"Ba 5p": {"electrons_per_atom": 6.0, "centre_eV": -13.31, "lower_mark_eV": -13.6, "upper_mark_eV": -13.1}, "Bi 6s": {"electrons_per_atom": 1.8, "centre_eV": -9.12, "lower_mark_eV": -10.1, "upper_mark_eV": -9.0}, "Bi 6p": {"electrons_per_atom": 5.0, "centre_eV": -0.56, "lower_mark_eV": -1.7, "upper_mark_eV": -0.1}, "Sb 5s": {"electrons_per_atom": 1.8, "centre_eV": -7.57, "lower_mark_eV": -7.7, "upper_mark_eV": -7.5}, "Sb 5p": {"electrons_per_atom": 4.9, "centre_eV": -0.74, "lower_mark_eV": -1.5, "upper_mark_eV": -0.2}, "P 3p": {"electrons_per_atom": 5.0, "centre_eV": -0.94, "lower_mark_eV": -1.7, "upper_mark_eV": -0.3}}, "shares_within_0.3_eV_of_the_valence_band_top_percent": {"Bi 6p": 38, "Ba 5d": 25, "Sb 5p": 24, "P 3p": 8, "the rest": 5}, "shares_within_0.3_eV_of_the_conduction_band_bottom_percent": {"Ba 5d": 48, "Sb 5p": 7, "Sb 5s": 4, "Bi 6s": 2, "Bi 6p": 2, "P 3p": 1, "the rest": 35}, "shares_of_the_highest_filled_state_percent": {"Bi 6p": 42, "Ba 5d": 24, "Sb 5p": 18, "P 3p": 11, "the rest": 4}, "shares_of_the_lowest_empty_state_percent": {"Ba 5d": 34, "Sb 5s": 8, "Sb 5p": 5, "Bi 6s": 3, "the rest": 50}}, "structure": {"cell": {"a": 8.421, "b": 9.082, "c": 14.518, "beta": 125.22}, "sites": [["Ba", "4e", 0.1284, 0.1771, 0.4326], ["Ba", "4e", 0.2543, 0.6977, 0.4262], ["Ba", "4e", 0.4099, 0.0759, 0.2615], ["Bi", "2a", 0, 0, 0], ["Sb", "4e", 0.22, 0.0816, 0.7485], ["P", "2d", 0.5, 0, 0.5]], "relaxed_in": "r²SCAN+rVV10", "starting_structure": "a calculated one from the Alexandria database"}, "ground_state": {"method": "r²SCAN+rVV10", "program": "our DFT code", "energy_above_hull_meV_per_atom": 67, "magnetic_order": "none"}, "notes_on_the_results": {"notes": ["The highest energy at which Ba 5p holds most of the states is −13.04 eV, and the next band begins 3.80 eV above that."]}, "run_times": {"this_property": ["Our DFT code, r²SCAN+rVV10 single point with density of states, 2 runs (20 atoms, 48 k-points, 210-point k-mesh for the density of states): 2.0 to 2.1 min each on 16 vCPUs (AMD EPYC).", "Of these, the runs added for the analysis of the shells (methods run: r²SCAN+rVV10) used 34 vCPU-minutes.", "Of these, the runs added for the analysis of the band edges (methods run: r²SCAN+rVV10) used 32 vCPU-minutes.", "A calculation may also rest on runs that weren't added for it."]}}